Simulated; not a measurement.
{"formula": "MnIr4CuGa2", "space_group": "P4/mmm", "property": "Mössbauer parameters", "of": {"nucleus": "193Ir"}, "method": {"name": "r²SCAN", "program": "dft", "known_error": "These runs use the DFT code's usual PAW data, as the ground state did."}, "notes": ["The hyperfine field rests on the calculated magnetic order, leaves out its orbital and dipolar parts, which can be as large, and isn't given as a value. It has hardly been tested at this nucleus, and may be several times off.", "Spin–orbit coupling is left out, which can move the gradients at and beside Ir. In our tests it moved some heavy elements' by next to nothing, and Bi's in Bi₂Se₃ by over half.", "The gradients are those of the magnetic state, whose order, uneven filling of the orbitals or slight distortion can give a site a gradient or an asymmetry that the structure's symmetry forbids.", "Where the asymmetry is near 1, the signs and Vzz's axis say little.", "A range runs over a site's atoms, which the magnetic state makes differ.", "The remaining notes are on the crystal's structure and ground state.", "r²SCAN can give a metal moments that are too large, or that the real one lacks, and can choose the wrong order."], "values": {"sites": {"Ir": {"isomer_shift_mm_per_s": -0.89, "quadrupole_splitting_mm_per_s": {"from": -0.43, "to": 0.57}, "Vzz_1e21_V_per_m2": {"from": -2.52, "to": 3.39}, "asymmetry": {"from": 0.79, "to": 0.84}, "Vzz_axis": "at right angles to c", "contact_hyperfine_field_T": null}}}, "structure": {"cell": {"a": 4.248, "c": 6.001}, "sites": [["Mn", "1a", 0, 0, 0], ["Ir", "4i", 0, 0.5, 0.2512], ["Cu", "1d", 0.5, 0.5, 0.5], ["Ga", "1b", 0, 0, 0.5], ["Ga", "1c", 0.5, 0.5, 0]], "relaxed_in": "r²SCAN", "starting_structure": "a calculated one from the Open Quantum Materials Database"}, "ground_state": {"method": "r²SCAN", "program": "dft", "energy_above_hull_meV_per_atom": 23, "magnetic_order": "antiferromagnetic"}, "notes_on_the_results": {"notes": ["The parameters are for atoms at rest. Velocities are for the γ ray of 73 keV. The splitting has the sign of eQVzz, for the ground level's tabulated quadrupole moment Q of +751 mb (Stone, IAEA, INDC(NDS)-0833, 2021).", "At Ir the calculation gives a contact hyperfine field of size 0.0 to 13.1 T.", "By Löwdin's projections in the DFT code, Ir's d orbitals hold 8.15 electrons, and dxy + dx²−y² − (dxz + dyz)/2 − dz² is +0.05, with z along the axis of Vzz. These counts move charge from anions to cations, so they compare only between sites with like neighbours, and to about 0.03 electron. A positive imbalance makes Vzz more positive, but uneven p orbitals, which aren't counted, often outweigh it.", "The isomer shift is against Ir metal, from the density at the nucleus by a straight line that is fitted to the measured shifts of 7 sites. So few sites make the known error itself unsure, and five of them are complex ions, which we calculated in salts of our own choice."]}, "run_times": {"this_property": ["r²SCAN single point with electric field gradients (16 atoms, 864 k-points, spin-polarised): 1.8 min on 16 vCPUs (Intel Xeon).", "r²SCAN single point with electric field gradients on a coarser k-mesh as a check (16 atoms, 384 k-points, spin-polarised): 39 s on 16 vCPUs (Intel Xeon).", "r²SCAN single point (16 atoms, 384 k-points, spin-polarised): 50 s on 16 vCPUs (AMD EPYC).", "Together these used 53 vCPU-minutes."]}}